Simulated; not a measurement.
{"step": "AlCl* + H* → Al* + HCl*", "face": "Ni₂Al₃(10-11)", "about": "Part of a network of reactions for the thermal atomic layer deposition of Ni2Al3 on itself. The slab was cut from the crystal at rev-vdW-DF2's lattice (a = 4.023, c = 4.895 Å), and is 8.5 Å thick, with its lowest 56% of atoms held and Al outermost. In rev-vdW-DF2 it had the lowest surface energy of 27 endings of 9 low-index faces that aren't polar, each in its smallest cell, at chemical potentials midway between those of the film's equilibria with its two neighbouring solids. In rev-vdW-DF2's tests of this slab with Cl, CO and an adatom, a finer k-mesh than the energies' moved an energy of adsorption by up to 0.01 eV (0.9%), a wider cell (where the site was the same) by 0.01 eV (0.9%), and more held layers by 0.04 eV (2.9%), where the percentages are of those energies' mean size.", "method": "Plane-wave PAW DFT in our DFT code. rev-vdW-DF2 made the structures and vibrations, from starts that learned potentials proposed, and r²SCAN+rVV10, optB88-vdW and RPBE are single points on those structures. optB88-vdW is close kin to rev-vdW-DF2, so their agreement shows little, and RPBE has no dispersion, so it binds large fragments too weakly. A star marks what is adsorbed. Each fragment is alone in its cell on a clean face, where a film that grows is crowded and rough. Energies are electronic, with no zero-point energy unless they say so. The slab is Al60Ni30, with its lowest 50 atoms held, in a cell of 1.21 nm² by 27.5 Å, with a dipole correction. Its k-mesh is 2×2 shifted for structures and 3×3 for energies, which are extrapolated from a Gaussian smearing of 0.2 eV. Each energy had a search for lower electronic states. rev-vdW-DF2's also tested for a magnet, and the other methods have spin only where it found one. Wavenumbers are with the slab held still, so by the reduced mass the stretch of a bond to one of its atoms is too low, by up to about half where that atom is much the lighter. Reactants and products are each at their lowest found, and apart, from runs that aren't among those timed here. Atoms count as bonded within 1.22 times the sum of their covalent radii plus 0.1 Å, and hollows of different stacking aren't told apart.", "search": "The learned potential PET-MAD began 36 scans and 80 guesses with the bonds half made, and refined the lowest. DFT tried 1 of the lowest paths, and a lower one may exist. Moves between sites and conformers are taken to be faster than the step. One calculator jumped between all these structures, which is the likely cause of any warning on its trajectory's energy.", "known_errors": ["Against 15 barriers of small molecules on Ru, Rh, Ir and NiAl, derived from measurements (three are those of functionals that match molecular beams, one of them RPBE), the mean absolute error was 0.41 eV (46% of the mean size) in rev-vdW-DF2, 0.50 (55%) in r²SCAN+rVV10, 0.35 (39%) in optB88-vdW and 0.16 (18%) in RPBE. On average rev-vdW-DF2 put the 7 from the gas 0.56 eV (77%) too low, the 5 splittings on the surface 0.29 eV (31%) too low and the 3 recombinations 0.28 eV (22%) too high. In rev-vdW-DF2, 29 differences between them of over 0.2 eV (0.87 on average) were 58% off, and 86% had the right sign. So rev-vdW-DF2 missed our pass mark (0.2 eV and 25%, with differences under 50% off and 85% right in sign). RPBE met it. Trends between faces are barely tested. No measured case had a halogen, a precursor or a large ligand, or was on Mo or a silicide.", "In all 26 whole reactions that were checked against tabulated enthalpies (of metal halides, carbonyls and RuO₄), all four methods put the way from the gaseous precursor to the film too far uphill, by a mean 1.6 to 1.9 eV a molecule (47% to 57% of the mean size). Their spread doesn't show this error, and how it's shared among the steps is unknown.", "A random 162 steps were searched again on PET-MAD alone, about three times as hard and from another seed. In rev-vdW-DF2 its top was over 0.1 eV lower (about 14% of a typical barrier) in 24, and that much higher in 11. Only 10 of the lower ones were converged saddles that lead to the products, and those were at most 0.5 eV lower.", "As a test of the program alone, VASP made r²SCAN+rVV10 single points on the same structures for 1099 steps of smaller fragments without spin. Its barriers differed from our DFT code's by a mean 0.004 eV (0.6% of their mean size), and by at most 0.03."], "outcome": "On the lowest proposed path DFT couldn't converge this step's saddle, so the barrier is only an estimate, which may be too high or too low. The top is no stationary point: DFT relaxed it with its reacting coordinates held where PET-MAD's path was highest, and with springs on any other bond within the adsorbate that was about to part. ", "reaction_energy_eV": {"rev-vdW-DF2": 1.89, "r²SCAN+rVV10": 2.03, "optB88-vdW": 2.0, "RPBE": 2.02, "range": "0.14 eV, 7% of their mean size (0.14 eV without RPBE)", "signs": "agree"}, "in_rev-vdW-DF2": {"apart": {"AlCl*": "Al to 4 Al", "H*": "H to 1 Al", "Al*": "Al to 4 Al", "HCl*": "no bond to the slab"}, "at_the_top": {"bonds_to_the_slab_Å": {"Al1–Al(s)": [2.61, 2.62, 2.68, 2.68]}, "own_bonds_Å": {"Cl2–H3": 1.29}, "bader_charge_e": 0.15, "bader_charges_e": {"Al1": 0.22, "Cl2": -0.32, "H3": 0.25}, "work_function_eV": {"clean": 3.87, "with_it": 3.88}, "largest_move_of_a_slab_atom_Å": 0.26, "wavenumbers_cm-1": "171i 162i 16i 14i 56 175 199 243 2774", "structure_Å": "Al1 0.00 0.00 1.93; Cl2 -0.34 0.61 5.06; H3 -0.50 0.68 6.35; Al(s) -1.67 0.96 0.06; Al(s) 1.63 -1.01 0.06; Al(s) 0.97 1.63 0.14; Al(s) -0.98 -1.63 0.12"}}, "run_times": ["a search for a fragment's poses with the learned potential PET-MAD (92 atoms): 206 s on 16 vCPUs (Intel Xeon).", "a search for a step's saddles with the learned potential PET-MAD (93 atoms): 4,156 s on 16 vCPUs (Intel Xeon).", "rev-vdW-DF2 search for a saddle and its ends in our DFT code, with the learned potential PET-MAD choosing the steps (93 atoms): 3,590 s on 16 vCPUs (AMD EPYC).", "rev-vdW-DF2 relaxation of a slab in our DFT code (90 atoms): 31 s on 16 vCPUs (AMD EPYC).", "rev-vdW-DF2 single point on a slab in our DFT code, with a search for lower electronic states, 3 runs (90 to 93 atoms): 22 to 587 s each on 16 vCPUs (AMD EPYC, Intel Xeon).", "r²SCAN+rVV10 single point on a slab in our DFT code, with a search for lower electronic states, 2 runs (90 to 93 atoms): 209 to 556 s each on 16 vCPUs (Intel Xeon).", "optB88-vdW single point on a slab in our DFT code, with a search for lower electronic states, 2 runs (90 to 93 atoms): 51 to 123 s each on 16 vCPUs (AMD EPYC, Intel Xeon).", "RPBE single point on a slab in our DFT code, with a search for lower electronic states, 2 runs (90 to 93 atoms): 36 to 205 s each on 16 vCPUs (AMD EPYC, Intel Xeon).", "rev-vdW-DF2 force constants of an adsorbate by finite differences in our DFT code (93 atoms): 309 s on 16 vCPUs (Intel Xeon)."]}